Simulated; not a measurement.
{"formula": "BaGd2PtO5", "space_group": "P4/mbm", "property": "Mössbauer parameters", "of": {"nucleus": "155Gd"}, "method": {"name": "r²SCAN", "program": "dft", "known_error": "In our tests its isomer shifts missed 17 measured ones by 0.02 mm/s on average, of a range of 0.7."}, "notes": ["The parameters are for atoms at rest. Velocities are for the γ ray of 86.5 keV. The coupling is eQVzz, for the ground level's tabulated quadrupole moment Q of +1270 mb (Stone, IAEA, INDC(NDS)-0833, 2021).", "The isomer shift is against a source in SmPd₃, from the density at the nucleus by a straight line that is fitted to the measured shifts of 17 sites. Thirteen of those sites are in closely related silicides, and none is in an oxide. In our tests on three metals, Vzz was 0.4 to 1.6 times the measured one.", "Spin–orbit coupling is left out, which can move the gradients at and beside Gd and Pt. In our tests it moved some heavy elements' by next to nothing, and Bi's in Bi₂Se₃ by over half.", "The gradients are those of the magnetic state, whose order, uneven filling of the orbitals or slight distortion can give a site a gradient or an asymmetry that the structure's symmetry forbids.", "The remaining notes are on the crystal's structure and ground state.", "The gap in r²SCAN is typically 20 to 30% too narrow, by our tests.", "With spin–orbit coupling a gap in r²SCAN is usually too narrow, so it needn't be nearer the real one than the gap without.", "r²SCAN can choose the wrong magnetic order, or give one to a crystal that really has none."], "values": {"sites": {"Gd": {"isomer_shift_mm_per_s": 0.56, "quadrupole_coupling_mm_per_s": 4.7, "Vzz_1e21_V_per_m2": 10.7, "asymmetry": 0.0, "Vzz_axis": "along c"}}}, "structure": {"cell": {"a": 6.627, "c": 5.905}, "sites": [["Ba", "2a", 0, 0, 0], ["Gd", "4h", 0.1743, 0.6743, 0.5], ["Pt", "2d", 0, 0.5, 0], ["O", "2b", 0, 0, 0.5], ["O", "8k", 0.3598, 0.8598, 0.2574]], "relaxed_in": "r²SCAN", "starting_structure": "a measured one from the Crystallography Open Database"}, "ground_state": {"method": "r²SCAN", "program": "dft", "energy_above_hull_meV_per_atom": 0, "magnetic_order": "antiferromagnetic"}, "notes_on_the_results": {"notes": ["No hyperfine field is given, since in our tests at Eu and Gd its contact part was 3 to 8 times the whole measured field."]}, "run_times": {"this_property": ["r²SCAN single point with electric field gradients (18 atoms, 144 k-points, spin-polarised): 22 s on 16 vCPUs (AMD EPYC)."]}}